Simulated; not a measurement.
{"formula": "V2ICl5", "space_group": "P1", "property": "Bader charges", "method": {"name": "r²SCAN+U+rVV10 (U = 1 eV on V), with Bader's analysis of the density", "program": "our DFT code", "known_error": "In our tests on over 100 crystals, our DFT code's and VASP's mean charges of an element differed by 0.01 e in the median, and by about 0.3 e at most, in perchlorates, where our DFT code's match a calculation with all the electrons."}, "notes": ["A Bader charge is not an oxidation state: in a salt it's usually smaller, and in an alloy it also counts how the atoms share the space.", "Our own script averages the atoms' charges, and gives any maximum of the density on a bond between two like atoms of a non-metal or metalloid to those atoms.", "The values leave out spin–orbit coupling.", "The remaining notes are on the crystal's structure and ground state.", "In our tests on five chlorides and bromides, the gap in r²SCAN with a U was up to 1.5 eV too narrow.", "With spin–orbit coupling a gap in r²SCAN+U+rVV10 is usually too narrow, so it needn't be nearer the real one than the gap without.", "r²SCAN+U+rVV10 can choose the wrong magnetic order, or give one to a crystal that really has none.", "With a U, an order of the d orbitals can distort a crystal far more than it really does."], "values": {"mean_charges_e": {"V": 1.7, "I": -0.38, "Cl": -0.6}, "mean_basin_volumes_Å3": {"V": 9.5, "I": 42.9, "Cl": 29.9}}, "structure": {"cell": {"a": 6.017, "b": 6.297, "c": 6.302, "alpha": 63.1, "beta": 86.11, "gamma": 87.14}, "sites": [["V", "1a", 0, 0, 0], ["V", "1a", 0.4933, 0.0005, 0.0005], ["I", "1a", 0.7432, 0.3444, 0.6555], ["Cl", "1a", 0.2211, 0.2865, 0.0218], ["Cl", "1a", 0.2512, 0.7118, 0.2876], ["Cl", "1a", 0.2664, 0.9808, 0.7135], ["Cl", "1a", 0.7257, 0.0143, 0.2856], ["Cl", "1a", 0.7712, 0.7146, 0.9852]], "relaxed_in": "r²SCAN+U+rVV10 (U = 1 eV on V)", "starting_structure": "a calculated one from the Open Quantum Materials Database"}, "ground_state": {"method": "r²SCAN+U+rVV10", "program": "our DFT code", "energy_above_hull_meV_per_atom": 60, "magnetic_order": "antiferromagnetic"}, "notes_on_the_results": {"notes": ["The remaining notes are on the crystal's structure and ground state.", "The crystal's relaxation began in space group Amm2 with 8 atoms in the primitive cell, and didn't keep that symmetry."]}, "run_times": {"this_property": ["Our DFT code, r²SCAN+U+rVV10 single point with Bader charges (16 atoms, 108 k-points, spin-polarised): 92 s on 16 vCPUs (Intel Xeon)."]}}